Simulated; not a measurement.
{"formula": "AgCdRhCl6", "space_group": "P-31c", "property": "Bader charges", "method": {"name": "r²SCAN, with Bader's analysis of the density", "program": "our DFT code", "known_error": "In our tests on over 100 crystals, our DFT code's and VASP's mean charges of an element differed by 0.01 e in the median, and by about 0.3 e at most, in perchlorates, where our DFT code's match a calculation with all the electrons."}, "notes": ["A Bader charge is not an oxidation state: in a salt it's usually smaller, and in an alloy it also counts how the atoms share the space.", "Our own script averages the atoms' charges, and gives any maximum of the density on a bond between two like atoms of a non-metal or metalloid to those atoms.", "The remaining notes are on the crystal's structure and ground state.", "r²SCAN puts Cu's and Ag's filled d levels too high, so such a compound's gap is typically 1 to 2 eV too narrow, and can close."], "values": {"mean_charges_e": {"Ag": 0.69, "Cd": 1.22, "Rh": 1.02, "Cl": -0.49}, "mean_basin_volumes_Å3": {"Ag": 19.8, "Cd": 16.1, "Rh": 13.3, "Cl": 26.4}}, "structure": {"cell": {"a": 6.427, "c": 11.629}, "sites": [["Ag", "2b", 0, 0, 0], ["Cd", "2c", "1/3", "2/3", 0.25], ["Rh", "2d", "2/3", "1/3", 0.25], ["Cl", "12i", 0.0326, 0.3704, 0.6321]], "relaxed_in": "r²SCAN", "starting_structure": "a calculated one from the Alexandria database"}, "ground_state": {"method": "r²SCAN", "program": "our DFT code", "energy_above_hull_meV_per_atom": 13, "magnetic_order": "none"}, "run_times": {"this_property": ["Our DFT code, r²SCAN single point with Bader charges (18 atoms, 144 k-points): 56 s on 4 vCPUs (Intel Xeon)."]}}